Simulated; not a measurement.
{"formula": "La2Rh3ZnGa4", "space_group": "P-4m2", "property": "plasma frequency and Fermi velocity", "method": {"name": "r²SCAN", "program": "The DFT code and BoltzTraP2 26.3.1", "known_error": "In our tests on 28 metals, its plasma frequencies missed the measured ones by 13% in the median and were mostly too high, most of all in the magnets Fe and FeSn, at 1.7 and 2.6 times the measured."}, "notes": ["BoltzTraP2 interpolated the bands from 680 irreducible k-points. The sums over the Fermi surface are at 300 K, without spin–orbit coupling. The plasma frequency is Drude's, unscreened. All electrons are taken to have one mean free path λ, which isn't calculated. Correlations that make electrons heavier are left out."], "values": {"plasma_frequency_eV": 4.09, "rms_fermi_velocity_1e5_m_per_s": 4.14, "resistivity_times_mean_free_path_1e-16_ohm_m2": 12.8, "lowest_plasma_frequency_eV": 2.67, "highest_plasma_frequency_eV": 4.64, "resistivity_times_mean_free_path_along_best_axis_1e-16_ohm_m2": 9.94, "resistivity_times_mean_free_path_along_worst_axis_1e-16_ohm_m2": 30.6}, "structure": {"cell": {"a": 4.287, "c": 10.361}, "sites": [["La", "2g", 0, 0.5, 0.2496], ["Rh", "1a", 0, 0, 0], ["Rh", "2g", 0, 0.5, 0.6271], ["Zn", "1b", 0.5, 0.5, 0], ["Ga", "1c", 0.5, 0.5, 0.5], ["Ga", "1d", 0, 0, 0.5], ["Ga", "2g", 0, 0.5, 0.8705]], "relaxed_in": "r²SCAN", "starting_structure": "a calculated one from the Alexandria database"}, "ground_state": {"method": "r²SCAN", "program": "dft", "energy_above_hull_meV_per_atom": 67, "magnetic_order": "none"}, "notes_on_the_results": {"notes": ["The plasma frequency is 4.64 eV in the ab plane and 2.67 along c, with a root mean square of 4.09. On their own k-mesh, these sums have 0.71 states per eV and atom at the Fermi level.", "The resistivity times λ is 9.94 × 10⁻¹⁶ Ω m² in the ab plane and 30.6 along c, with a harmonic mean of 12.8."]}, "run_times": {"this_property": ["r²SCAN single point with band energies (10 atoms, 256 k-points, bands at 50 k-points): 31 s on 4 vCPUs (AMD EPYC).", "r²SCAN single point with band energies, 6 runs (10 atoms, 256 k-points): from 16 s (bands at 126 k-points) to 37 s (bands at 320 k-points) on 16 vCPUs (AMD EPYC), summing to 2.9 min.", "BoltzTraP2, band interpolation and Boltzmann transport, 4 runs (10 atoms, 9 bands): from 4 s (276 irreducible k-points) to 6 s (680 irreducible k-points) on 4 vCPUs (AMD EPYC), summing to 20 s.", "Together these used 50 vCPU-minutes."]}}